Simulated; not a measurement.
{"formula": "RbPdH3", "space_group": "P6_3/mmc", "property": "electric field gradients and quadrupole couplings", "method": {"name": "r²SCAN", "program": "our DFT code", "known_error": "In our tests on 74 crystals, 83 quadrupole couplings of various elements lay typically 10% from the measured ones, and within 25% four times in five, though small ones can be far off."}, "notes": ["The gradients are for atoms at rest. Vzz is the tensor's principal value of largest size. A coupling is the size of eQVzz/h, for the isotope's tabulated quadrupole moment Q (Stone, IAEA, INDC(NDS)-0833, 2021).", "The gradient at Pd is what is left of large parts that cancel. In our repeats of gradients over 0.3 × 10²¹ V/m² that passed our other checks, our DFT code's and VASP's sizes differed by over a quarter at 3 of 36 sites of Pd and 12 of 55 of Pt.", "Our tests had no ²H."], "caution": "Some of these results are doubtful; see the notes after them.", "structure": {"cell": {"a": 5.976, "c": 5.25}, "sites": [["Rb", "2c", "1/3", "2/3", 0.25], ["Pd", "2a", 0, 0, 0], ["H", "6h", 0.8807, 0.7614, 0.25]], "relaxed_in": "r²SCAN", "starting_structure": "a calculated one, made by putting other elements into a structure from the Materials Project or the Crystallography Open Database and relaxing it with the learned potential PET-OMat"}, "values": {"sites": {"Rb": {"Vzz_1e21_V_per_m2": 4.86, "asymmetry": 0.0, "Vzz_axis": "along c", "isotope": "87Rb", "quadrupole_coupling_size_MHz": 15.7, "highest_NQR_line_MHz": 7.85}, "Pd": {"Vzz_1e21_V_per_m2": -8.96, "asymmetry": 0.0, "isotope": "105Pd", "quadrupole_coupling_size_MHz": 143, "highest_NQR_line_MHz": 42.9}, "H": {"Vzz_1e21_V_per_m2": -0.4, "asymmetry": 0.36, "isotope": "2H", "quadrupole_coupling_size_MHz": 0.028, "highest_NQR_line_MHz": 0.023}}}, "ground_state": {"method": "r²SCAN", "program": "our DFT code", "energy_above_hull_meV_per_atom": 36, "magnetic_order": "none"}, "notes_on_the_results": {"notes": ["At Pd and H, a coarser mesh of k-points may change the gradient by up to a quarter, or by 0.04 × 10²¹ V/m² where it is small."]}, "run_times": {"this_property": ["Our DFT code, r²SCAN single point with electric field gradients (10 atoms, 3,136 k-points): 7 s on 16 vCPUs (Intel Xeon).", "Our DFT code, r²SCAN single point with electric field gradients (10 atoms, 1,452 k-points): 11 s on 4 vCPUs (Intel Xeon).", "Together these used 2.6 vCPU-minutes."]}}